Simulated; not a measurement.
{"formula": "RhBi3", "space_group": "Pnma", "property": "surface energy and work function", "of": {"face": "(1 0 0)", "termination": "Bi, with Bi at 1.95 Å, RhBi at 2.69 Å and Bi at 4.40 Å beneath it as cut"}, "method": {"name": "r²SCAN+rVV10 on a slab", "program": "dft", "known_error": "In our r²SCAN tests, work functions were 0.2 eV too low on average and up to 0.7 (37 faces of 16 crystals), and five elements' mean surface energies within 21% of measurement; compounds' are untested."}, "notes": ["The surface stress is rough: in our test on one face of a metal, it went from 0.8 to 1.9 N/m with the mesh and the thickness.", "Layers, chains or molecules can stay where the learned potential left them, with forces under the limit, so the outer atoms' moves are unsure.", "The cut isn't flat, but goes round some atoms.", "The cut breaks 8.2 Bi–Bi (3.29 Å) bonds per nm², for the two new faces together.", "The slab is bare and stoichiometric. A learned potential (PET-OMat) chose its cut and starting positions, from which r²SCAN+rVV10 relaxed it. A reconstruction may have been missed, and no other thickness was tried.", "The values leave out spin–orbit coupling."], "structure": {"cell": {"a": 8.808, "b": 4.345, "c": 11.266}, "sites": [["Rh", "4c", 0.1045, 0.25, 0.0171], ["Bi", "4c", 0.3126, 0.25, 0.38], ["Bi", "4c", 0.398, 0.25, 0.6747], ["Bi", "4c", 0.4083, 0.25, 0.0829]], "relaxed_in": "r²SCAN+rVV10", "starting_structure": "a calculated one from the Materials Project", "slab": {"atoms": 32, "thickness_A": 17.6, "surface_cell": {"a": 4.35, "b": 11.27, "gamma": 90.0}}}, "values": {"surface_energy_J_per_m2": 0.56, "work_function_eV": 4.04, "tensile_surface_stress_averaged_over_directions_N_per_m": 1.1, "outer_atoms_move_out_from_slab_middle_A": {"Bi": -0.22}}, "ground_state": {"method": "r²SCAN+rVV10", "program": "dft", "energy_above_hull_meV_per_atom": 41, "magnetic_order": "none"}, "notes_on_the_results": {"notes": ["Another cut of this face gives 0.55 J/m².", "The remaining notes are on the crystal's structure and ground state.", "Another structure of this formula, one built by analogy with a form of RhSb₃, in space group Im-3, lies 41 meV per atom below the crystal."]}, "run_times": {"this_property": ["The learned potential PET-OMat, first guess at the structure, which DFT may not use (16 atoms): 14 s on 4 vCPUs (Intel Xeon).", "The learned potential PET-OMat, screening and relaxations of candidate slabs, 3 runs (at most 112 atoms): from 69 s (1 face) to 5.5 min (14 faces) on 16 vCPUs (AMD EPYC), summing to 8.2 min.", "r²SCAN+rVV10 relaxation in a fixed cell, 4 runs (cell with vacuum): from 40 s (16 atoms, 45 k-points, 5 steps) to 5.4 min (64 atoms, 15 k-points, 7 steps) on 16 vCPUs, summing to 11 min.", "r²SCAN+rVV10 single point, 7 runs: from 26 s (16 atoms, 91 k-points, cell with vacuum) to 4.0 min (64 atoms, 28 k-points, cell with vacuum) on 16 vCPUs, summing to 9.1 min.", "Together these used 7.5 vCPU-hours.", "These runs were for 4 cuts of its faces together."]}}